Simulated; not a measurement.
{"formula": "CsAg2PSe4", "space_group": "I222", "property": "band gap", "method": {"name": "HSE06, without phonons or spin–orbit coupling, but for the values that name the coupling", "program": "dft", "known_error": "In our tests on 80 compounds of Cu or Ag, HSE06 missed the measured gap by 0.35 eV on average, and was usually too narrow."}, "notes": ["Coordinates of k are in the reciprocal axes of the conventional cell."], "structure": {"cell": {"a": 6.743, "b": 7.748, "c": 8.732}, "sites": [["Cs", "2a", 0, 0, 0], ["Ag", "4j", 0, 0.5, 0.1731], ["P", "2c", 0, 0, 0.5], ["Se", "8k", 0.184, 0.1743, 0.3563]], "relaxed_in": "r²SCAN+rVV10", "starting_structure": "a calculated one from the Alexandria database"}, "values": {"band_gap_eV": 1.63, "gap_type": "direct", "valence_top_at": "zone-boundary point k = (0, 0, 1)", "conduction_bottom_at": "zone-boundary point k = (0, 0, 1)", "least_direct_gap_eV": 1.63, "band_gap_with_spin_orbit_eV": 1.63}, "ground_state": {"method": "r²SCAN+rVV10", "program": "dft", "energy_above_hull_meV_per_atom": 41, "band_gap_eV": 1.0, "magnetic_order": "none"}, "notes_on_the_results": {"notes": ["Spin–orbit coupling doesn't change the gap in r²SCAN on this structure, and so is taken not to change HSE06's."]}, "run_times": {"this_property": ["HSE06 single point with band energies (8 atoms, 4×4×4 k-mesh, bands at 1 k-point): 26 s on 16 vCPUs (Intel Xeon).", "r²SCAN single point, 2 runs (8 atoms): 11 s (45 k-points) and 39 s (192 k-points) on 4 vCPUs (Intel Xeon).", "r²SCAN single point with band energies, 2 runs (8 atoms, 45 k-points): 16 s (bands at 4 k-points) and 42 s (bands at 51 k-points) on 4 vCPUs (Intel Xeon).", "r²SCAN+SOC single point with band energies (8 atoms, 45 k-points, with a search for the band edges over many further k-points): 58 s on 16 vCPUs (Intel Xeon).", "Together these used 30 vCPU-minutes.", "Of these, the runs added for a study of the band edges with spin–orbit coupling (methods run: r²SCAN, r²SCAN+SOC) used 23 vCPU-minutes.", "A calculation may also rest on runs that weren't added for it."]}}